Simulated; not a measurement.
{"formula": "YbF3", "space_group": "Pnma", "property": "magnetic ordering temperature, exchange couplings and magnons", "method": {"name": "r²SCAN fit to collinear orders' energies, with a classical Monte Carlo", "program": "The DFT code and UppASD 6.0.2", "known_error": "Our tests had too few crystals with such spins to give its error."}, "notes": ["These values belong to the calculated collinear order, which may well not be the real one, and another order would have others.", "The couplings are from the energies of collinear orders, with the relaxed crystal held. 20 runs were made, in cells of up to 32 atoms. The k-meshes have 24 to 48 points.", "The Curie–Weiss temperature is much rougher than an ordering temperature, and can have the wrong sign where couplings compete.", "With the same couplings, quantum spins S would have mean-field and Curie–Weiss temperatures (S + 1)/S times as large as these classical ones.", "The remaining notes are on the crystal's structure and ground state.", "r²SCAN binds trivalent Yb too weakly, by about 0.6 eV for each Yb atom beyond its usual error, and divalent YbCl₂ by 0.4, in our tests against measurement. It also puts Yb's filled 4f levels too high, which narrows the gap of a compound of divalent Yb or closes it.", "Beside the open 4f shell of trivalent Ce, Eu or Yb, the gap in r²SCAN usually opens at the 4f levels, and was 4 to 8 times too narrow in our tests on five oxides.", "With spin–orbit coupling a gap in r²SCAN is usually too narrow, so it needn't be nearer the real one than the gap without.", "r²SCAN can choose the wrong magnetic order, or give one to a crystal that really has none."], "caution": "Some of these results are doubtful; see the notes after them.", "structure": {"cell": {"a": 6.062, "b": 6.785, "c": 4.598}, "sites": [["Yb", "4c", 0.1337, 0.25, 0.0445], ["F", "4c", 0.4697, 0.25, 0.8806], ["F", "8d", 0.1639, 0.5632, 0.8544]], "relaxed_in": "r²SCAN", "starting_structure": "a measured one from the Crystallography Open Database"}, "values": {"curie_temperature_K": null}, "ground_state": {"method": "r²SCAN", "program": "dft", "energy_above_hull_meV_per_atom": 0, "magnetic_order": "ferromagnetic"}, "notes_on_the_results": {"notes": ["The fit is too poor for any of the figures below to be given as a value. Such a misfit comes from couplings of more than two spins, from orbitals that are filled differently in different orders, or from longer couplings than could be fitted.", "They are fitted to E = −Σ J e·e over pairs of unit vectors, so a positive J favours parallel spins. There are 7 couplings, out to 5.6 Å, which take in those of longer bonds. Of the couplings, 5 are too small to tell from none, and taken as none. The fit misses the energies by 7.1 meV per spin, where those energies span 40 meV per spin. The spins are Yb 1.0 μB, by the orders' net moments. Spin–orbit coupling is left out, and the functional describes the f moments of Yb badly, so what follows may be far from the truth.", "The chief couplings in meV, each with the first atom's number of such neighbours: Yb–Yb −6.65 (4 at 4.33 Å), −5.23 (2 at 5.60 Å).", "All of one atom's couplings add up to: Yb −37.1 meV.", "Cooled in UppASD, the model ends in another collinear order, 37 meV per spin below this order. In that state the Yb–Yb pairs at 4.33 Å that are parallel in this order have a mean cosine of −1.00, and the Yb–Yb pairs at 5.60 Å that are parallel in this order have a mean cosine of −1.00.", "In a classical Monte Carlo (UppASD) the cooled state orders at 103 K, against 143 K in mean field. That state isn't the collinear order that was calculated. The Curie–Weiss temperature is −143 K."]}, "run_times": {"this_property": ["r²SCAN single point, 8 runs (spin-polarised): from 82 s (16 atoms, 48 k-points) to 12 min (32 atoms, 24 k-points) on 4 vCPUs (AMD EPYC), summing to 48 min.", "r²SCAN single point, 12 runs (32 atoms, 24 k-points, spin-polarised): 48 s to 12 min each on 16 vCPUs (AMD EPYC), summing to 53 min.", "r²SCAN single point, with its SCF unconverged, 5 runs (32 atoms, 24 k-points, spin-polarised): 4.7 to 5.2 min each on 4 vCPUs (AMD EPYC), summing to 25 min.", "UppASD, classical Heisenberg Monte Carlo temperature scan with the model's ground state (4 spins and 12 couplings per cell, supercells of some thousands of spins): 26 s on 16 vCPUs (AMD EPYC).", "Together these used 19 vCPU-hours."]}}